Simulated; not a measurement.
{"formula": "CoNi3", "space_group": "I4/mmm", "property": "plasma frequency and Fermi velocity", "method": {"name": "r²SCAN", "program": "The DFT code and BoltzTraP2 26.3.1", "known_error": "In our tests on 28 metals, its plasma frequencies missed the measured ones by 13% in the median and were mostly too high, most of all in the magnets Fe and FeSn, at 1.7 and 2.6 times the measured."}, "notes": ["BoltzTraP2 interpolated the bands from 1470 irreducible k-points. The sums over the Fermi surface are at 300 K, without spin–orbit coupling. The plasma frequency is Drude's, unscreened. All electrons are taken to have one mean free path λ, which isn't calculated. Correlations that make electrons heavier are left out.", "These are the figures of the magnetic order that is given, and can change much with that order.", "The remaining notes are on the crystal's structure and ground state.", "r²SCAN puts the magnetic metals Cr, Fe and Co too low in energy beside many of their compounds, so one that has been made can seem unstable, most of all where that element is among its competing phases.", "r²SCAN can give a metal moments that are too large, or that the real one lacks, and can choose the wrong order."], "structure": {"cell": {"a": 3.464, "c": 14.118}, "sites": [["Co", "4e", 0, 0, 0.1269], ["Ni", "4c", 0, 0.5, 0], ["Ni", "4d", 0, 0.5, 0.25], ["Ni", "4e", 0, 0, 0.3768]], "relaxed_in": "r²SCAN", "starting_structure": "a calculated one from the Alexandria database"}, "values": {"plasma_frequency_eV": 6.64, "rms_fermi_velocity_1e5_m_per_s": 4.41, "resistivity_times_mean_free_path_1e-16_ohm_m2": 6.71, "lowest_plasma_frequency_eV": 6.25, "highest_plasma_frequency_eV": 6.82, "resistivity_times_mean_free_path_along_best_axis_1e-16_ohm_m2": 5.9, "resistivity_times_mean_free_path_along_worst_axis_1e-16_ohm_m2": 9.27, "spin_polarisation_of_current_percent": 52}, "ground_state": {"method": "r²SCAN", "program": "dft", "energy_above_hull_meV_per_atom": 22, "magnetic_order": "ferromagnetic"}, "notes_on_the_results": {"notes": ["The plasma frequency is 6.82 eV in the ab plane and 6.25 along c, with a root mean square of 6.64.", "The resistivity times λ is 5.90 × 10⁻¹⁶ Ω m² in the ab plane and 9.27 along c, with a harmonic mean of 6.71.", "The mean plasma frequency is 5.79 eV for the majority spin and 3.24 eV for the minority spin, which add in squares. In these sums the two spins have 0.14 and 0.78 states per eV and atom, with root-mean-square velocities of 9.99 and 2.33 × 10⁵ m/s. With one relaxation time, the current's spin polarisation is 52%, in favour of the majority spin.", "The remaining notes are on the crystal's structure and ground state.", "Another structure of this formula, one built by analogy with a form of CoPt₃, in space group R-3m, lies 6 meV per atom below the crystal."]}, "run_times": {"this_property": ["r²SCAN single point with band energies, 11 runs (8 atoms, 1,125 k-points, spin-polarised): from 9 s (bands at 108 k-points) to 24 s (bands at 320 k-points) on 16 vCPUs (AMD EPYC), summing to 3.1 min.", "BoltzTraP2, band interpolation and Boltzmann transport, 4 runs (8 atoms, 20 bands): from 47 s (108 irreducible k-points) to 67 s (212 irreducible k-points) on 4 vCPUs (AMD EPYC), summing to 3.8 min.", "Together these used 65 vCPU-minutes."]}}